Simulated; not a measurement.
{"formula": "Ba6Sn2NS", "space_group": "Fm-3m", "property": "plasma frequency and Fermi velocity", "method": {"name": "r²SCAN+rVV10", "program": "The DFT code and BoltzTraP2 26.3.1", "known_error": "In our tests on 28 metals, its plasma frequencies missed the measured ones by 13% in the median and were mostly too high, most of all in the magnets Fe and FeSn, at 1.7 and 2.6 times the measured."}, "notes": ["BoltzTraP2 interpolated the bands from 364 irreducible k-points. The sums over the Fermi surface are at 300 K, without spin–orbit coupling. The plasma frequency is Drude's, unscreened. All electrons are taken to have one mean free path λ, which isn't calculated. Correlations that make electrons heavier are left out.", "These are the figures of the magnetic order that is given, and can change much with that order."], "caution": "The crystal's structure or ground state is in some doubt; see the notes after the results.", "structure": {"cell": {"a": 11.463}, "sites": [["Ba", "24e", 0.2359, 0, 0], ["Sn", "8c", 0.25, 0.25, 0.25], ["N", "4a", 0, 0, 0], ["S", "4b", 0.5, 0.5, 0.5]], "relaxed_in": "r²SCAN+rVV10", "starting_structure": "a calculated one from the Alexandria database"}, "values": {"plasma_frequency_eV": 1.83, "rms_fermi_velocity_1e5_m_per_s": 2.38, "resistivity_times_mean_free_path_1e-16_ohm_m2": 40.6, "spin_polarisation_of_current_percent": -8}, "ground_state": {"method": "r²SCAN+rVV10", "program": "dft", "energy_above_hull_meV_per_atom": 84, "magnetic_order": "ferromagnetic", "kind_of_order_is_decided_in_this_method": false}, "notes_on_the_results": {"notes": ["The mean plasma frequency is 1.24 eV for the majority spin and 1.34 eV for the minority spin, which add in squares. In these sums the two spins have 0.28 and 0.57 states per eV and atom, with root-mean-square velocities of 2.82 and 2.13 × 10⁵ m/s. With one relaxation time, the current's spin polarisation is 8%, in favour of the minority spin.", "The remaining notes are on the crystal's structure and ground state.", "The magnetic order is undecided, since the lowest states are too close to rank with confidence. DFT often gives a metal weak moments that the real one lacks, so this one's may not be real."]}, "run_times": {"this_property": ["r²SCAN+rVV10 single point with band energies, 9 runs (10 atoms, 6×6×6 k-mesh, spin-polarised): from 11 s (bands at 16 k-points) to 63 s (bands at 320 k-points) on 16 vCPUs (AMD EPYC), summing to 4.5 min.", "BoltzTraP2, band interpolation and Boltzmann transport, 5 runs (10 atoms, 12 bands): from 3 s (72 irreducible k-points) to 8 s (364 irreducible k-points) on 4 vCPUs (Intel Xeon), summing to 24 s.", "Together these used 73 vCPU-minutes."]}}